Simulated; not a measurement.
{"formula": "Bi3ScO6", "space_group": "R-3", "property": "point defect", "of": {"defect": "V on Sc's site", "site": ["Sc", "3a", 0, 0, 0]}, "method": {"name": "r²SCAN supercell at one k-point, searched from several starting structures in PBEsol, corrected for its size, and set against HSE06's band edges", "program": "VASP 6.6.1, with our DFT code for the band edges and the permittivity, and pydefect 0.10.1 for the correction", "known_error": "Twenty-nine levels of Ti to Cu, nearly all in tetrahedral semiconductors, were 0.2 eV from measured ones on average, but both in gaps of over 3.5 eV were 0.8 too high; formation energies were 0.5 eV off for Schottky and Frenkel pairs, nearly all in halides, and a like calculation of neutral oxygen vacancies was 0.8 eV off."}, "notes": ["The band edges are HSE06's, by our DFT code, 3.5 eV apart. Aligned by the mean electrostatic potential, HSE06's valence-band top lies 0.45 eV below r²SCAN's, and its conduction-band bottom 0.22 eV above r²SCAN's, whose gap is 2.79 eV with the supercell's settings. These values leave out spin–orbit coupling, which narrows the ground state's gap by 0.24 eV. Unless it is said below, a deep level stays put while those edges move, so its depth changes by that edge's shift.", "Only the nearest neighbours are listed, so longer bonds may be left out.", "The remaining notes are on the crystal's structure and ground state.", "With spin–orbit coupling a gap in r²SCAN is usually too narrow, so it needn't be nearer the real one than the gap without."], "caution": "Some of these results are doubtful; see the notes after them.", "structure": {"cell": {"a": 10.219, "c": 10.647}, "sites": [["Bi", "18f", 0.0488, 0.2577, 0.2023], ["Sc", "3a", 0, 0, 0], ["Sc", "3b", 0, 0, 0.5], ["O", "18f", 0.0213, 0.1723, 0.8767], ["O", "18f", 0.0533, 0.1965, 0.3928]], "relaxed_in": "r²SCAN", "starting_structure": "a calculated one from the Alexandria database"}, "values": {"stable_charges": null, "transition_levels": null, "formation_energy_with_fermi_level_at_valence_band_top_eV": null, "formation_energy_with_fermi_level_in_mid_gap_eV": null}, "ground_state": {"method": "r²SCAN", "program": "our DFT code", "energy_above_hull_meV_per_atom": 59, "magnetic_order": "none"}, "notes_on_the_results": {"notes": ["Charges from +2 to −4 were calculated, in a supercell of 60 atoms whose images lie 10.2 Å apart. There, at one mean-value k-point, away from Γ, VASP relaxed 38 defect structures with PBEsol, and then, with r²SCAN, the best at each charge that the defect held. A relaxation stops, often at its first step in the second functional, once it is predicted to gain under 4 meV more in the first or 8 meV in the second, and that gain is counted. One that runs out of steps may have up to 50 meV left. The size correction (after Kumagai and Oba) uses a static permittivity of 19 to 36 by axis. Of two sites it is on the one that is lowest at a charge of +2, by 0.62 eV in PBEsol. Its other charges were started only there, and on another site its levels may differ.", "The defect's levels aren't settled, since at a charge of −2 and −4 the whole cell rearranged. Started from the same rearrangement, the perfect supercell gains nothing that matters in PBEsol, so the rearrangement is the defect's own, and reaches too far for this cell.", "The study goes on without counting those runs of the defect, so none of the numbers below is settled. That leaves no calculated state at a charge of −2 and −4, though one there may be stable. It may lie far lower, so any formation energy below may be far too high, and any charge beyond those that were calculated is a guess. As the Fermi level rises through the gap, the defect's charge goes from +2 to +1, then 0, then −3. (+2/+1) lies 1.58 eV above the valence-band top and 1.88 eV below the conduction-band bottom. (+1/0) lies 2.04 eV above the valence-band top and 1.42 eV below the conduction-band bottom. (0/−3) isn't settled: at a charge of −2, a state that holds its hole may be missing. Whatever that state's energy, the charges −1 and −3 cross 2.90 eV above the valence-band top and 0.56 eV below the conduction-band bottom. The charge of 0 may not be stable at all, since the state at a charge of −2 may lie lower.", "At a charge of +2, it has 6 O at 1.88 to 1.95 Å, where Sc had 6 O at 2.12 Å. At a charge of +1, with one unpaired electron and 88% of the atoms' spin on one V, it has 6 O at 1.87 to 2.04 Å, where Sc had 6 O at 2.12 Å. At a charge of 0, with two unpaired electrons and 96% of the atoms' spin on one V, it has 6 O at 2.05 Å, where Sc had 6 O at 2.12 Å. At a charge of −3, with one unpaired electron and 87% of the atoms' spin on one V, it has 6 O at 1.80 to 2.11 Å, where Sc had 6 O at 2.12 Å, and lies 0.4 Å off the site, and one Bi atom has moved 1.1 Å towards the defect's site.", "Formation energy, not settled: 0.65 eV with the Fermi level in mid-gap (−2.65 eV at the valence-band top and −0.68 eV at the conduction-band bottom), under the conditions of growth that favour the defect most, with chemical potentials, counted from the elements at 0 K, of −4.60 eV for V and −6.43 eV for Sc, in equilibrium with elemental Bi, solid Bi₂O₃ from the Materials Project, solid Sc₂O₃ from the Materials Project and solid Bi₂₄V₂O₄₁ from the Materials Project. Where the energy is below zero, the defect would form until it had moved the Fermi level. These energies put the crystal 59 meV per atom above its competing phases of other formulas, so it is taken as level with them, which narrows the chemical potentials' range or fixes them.", "At a charge of +2 the defect can capture an electron from the conduction-band bottom, which frees 1.88 eV. Its luminescence isn't settled, since its levels aren't, so these numbers are only for information. The atoms then move, by 2.4 amu^½ Å in mass-weighted distance, and give 0.69 eV to phonons, so the emission peaks at 1.19 eV. Of that relaxation, 0.27 eV is the correction for the cell's size, mostly for the ions' polarisation beyond it. The motion and its forces are only those within the cell. By the forces that set off that motion, the phonons' mean energy is 59 meV, and so the Huang–Rhys factor is 12. That makes the band 0.48 eV wide at half its height in the cold, and 0.53 eV at 300 K. The two states' parabolas cross 0.52 eV up, which is the classical barrier to capture without light. Any error in HSE06's gap passes into these energies.", "At a charge of −2 and −4 at least one starting structure didn't settle, or rearranged the whole cell, and is left out. Where V has a partly filled d or f shell, its levels are less sure, since r²SCAN misplaces such a shell.", "These further numbers aren't settled. States at a charge of −2 and −4 aren't counted, since the whole cell rearranged. If they are counted, then by r²SCAN's own states, at +2, +1, 0, −1, −2, −3 and −4, the metastable (−2/−3) lies 1.15 eV below the conduction-band bottom, (0/−4) lies 0.74 eV below the conduction-band bottom and the uncounted state at a charge of −2 misses being stable by 0.99 eV.", "The remaining notes are on the crystal's structure and ground state.", "Without spin–orbit coupling, a wide gap in r²SCAN of an oxide of Bi is typically within about 10% of the measured edge of absorption."]}, "run_times": {"this_property": ["Our DFT code, r²SCAN single point (20 atoms, 54 k-points): 15 s on 4 vCPUs (Intel Xeon 6975P-C).", "Our DFT code, HSE06 single point with band energies (20 atoms, 54 k-points, bands at 1 k-point): 1.8 min on 16 vCPUs (AMD EPYC).", "Our DFT code, r²SCAN single point with band energies (20 atoms, 81 k-points, bands at 4 k-points): 17 s on 4 vCPUs (AMD EPYC).", "Our DFT code, r²SCAN DFPT Γ-point phonons, permittivity and Born charges with their ground state (20 atoms, 54 k-points, further k-points of its own for the field's response): 67 s on 16 vCPUs (AMD EPYC).", "pydefect, finite-size charge corrections, 43 runs: 2 to 3 s each on 4 vCPUs, summing to 1.7 min.", "Its runs, timed or not, include those on the perfect crystal, and any on an element, but not those behind its hull of competing phases."]}}